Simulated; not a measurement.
{"formula": "Hg3CdS4", "space_group": "Pmn2_1", "property": "point defect", "of": {"defect": "S on Cd's site"}, "method": {"name": "DD-RSH-CAM supercell at one k-point, with the atoms held where r²SCAN+rVV10 left them after a search in PBEsol, and corrected for its size", "program": "VASP 6.6.1, with our DFT code for the band gap and the permittivities, and pydefect 0.10.1 for the correction"}, "notes": ["Only the nearest neighbours are listed, so longer bonds may be left out."], "caution": "Some of these results are doubtful; see the notes after them.", "structure": {"cell": {"a": 8.323, "b": 7.209, "c": 6.791}, "sites": [["Hg", "2a", 0, 0.1672, 0], ["Hg", "4b", 0.2497, 0.3333, 0.4999], ["Cd", "2a", 0, 0.8327, 0.4997], ["S", "2a", 0, 0.1641, 0.6231], ["S", "2a", 0, 0.8332, 0.1262], ["S", "4b", 0.2486, 0.6673, 0.6229]], "relaxed_in": "r²SCAN+rVV10", "starting_structure": "a calculated one from the Alexandria database"}, "values": {"host_band_gap_eV": 1.12, "stable_charges": [4, 3, 2, 1, 0], "further_charges_may_be_stable": true, "transition_levels": [{"charges": "+4/+3", "above_valence_band_eV": 0.2, "below_conduction_band_eV": 0.92}, {"charges": "+3/+2", "above_valence_band_eV": 0.22, "below_conduction_band_eV": 0.9}, {"charges": "+2/+1", "above_valence_band_eV": 0.46, "below_conduction_band_eV": 0.66}, {"charges": "+1/0", "above_valence_band_eV": 0.75, "below_conduction_band_eV": 0.37}]}, "ground_state": {"method": "r²SCAN+rVV10", "program": "our DFT code", "energy_above_hull_meV_per_atom": 36, "magnetic_order": "none"}, "notes_on_the_results": {"notes": ["Those differ slightly, which adds to the error of any difference between the runs, and can by itself fail a check.", "Charges from +4 to 0 were calculated, in a supercell of 48 atoms whose images lie 9.9 Å apart. There, at one mean-value k-point, away from Γ, VASP relaxed 19 defect structures with PBEsol, and then, with r²SCAN+rVV10, the best at each charge that the defect held. A relaxation stops, often at its first step in the second functional, once it is predicted to gain under 4 meV more in the first or 8 meV in the second, and that gain is counted. One that runs out of steps may have up to 50 meV left. The size correction (after Kumagai and Oba) uses a static permittivity of 15.6 to 16.8 by axis, from our DFT code's perturbation theory with r²SCAN. That functional gives this crystal a direct gap of only 0.31 eV, so the permittivity is a rough one, from a coarse k-mesh that avoids the points of high symmetry.", "VASP then ran DD-RSH-CAM on five of the defect's structures and on the perfect cell, with the atoms held. Those are the states that were stable in r²SCAN or might become so, and the hybrid hasn't tested any other charge. The valence-band top is the perfect cell's highest level, moved by r²SCAN's step from its k-point to the true top, and the gap of 1.1 eV is DD-RSH-CAM's by our DFT code. These values leave out spin–orbit coupling, which narrows the ground state's gap by 0.04 eV. DD-RSH-CAM's share of exact exchange falls from 100% at short range to 12% at long range, which is the inverse of the crystal's electronic permittivity, and is half way between at 0.4 Å.", "As the Fermi level rises through the gap, the defect's charge goes from +4 to +3, then +2, then +1, then 0. (+4/+3) lies 0.20 eV above the valence-band top and 0.92 eV below the conduction-band bottom. (+3/+2) lies 0.22 eV above the valence-band top and 0.90 eV below the conduction-band bottom. (+2/+1) lies 0.46 eV above the valence-band top and 0.66 eV below the conduction-band bottom. (+1/0) lies 0.75 eV above the valence-band top and 0.37 eV below the conduction-band bottom. No negative state was found to be stable in the gap.", "Counting from the valence-band top, the study from r²SCAN+rVV10's energies, in HSE06's gap of 0.9 eV, has (+2/+1) at 0.33 eV; (+1/0) at 0.60 eV. That puts (+2/+1) 0.56 eV and (+1/0) 0.29 eV below HSE06's conduction-band bottom.", "At a charge of +4, it has 4 S at 1.93 to 2.16 Å, where Cd had 4 S at 2.53 Å. At a charge of +3, with one unpaired electron and 57% of the atoms' spin on two S, it has 3 S at 1.99 to 2.09 Å, where Cd had 4 S at 2.53 Å (of which 1 S is now 2.90 Å away), and lies 0.4 Å off the site. At a charge of +2, it has 2 S at 1.97 to 2.04 Å, where Cd had 4 S at 2.53 Å (of which 2 S are now 2.79 Å away), and lies 0.5 Å off the site. At a charge of +1, with one unpaired electron and 44% of the atoms' spin on one S, it has 2 S at 1.99 to 2.06 Å, where Cd had 4 S at 2.53 Å (of which 2 S are now 2.97 Å away), and lies 0.9 Å off the site, and one S atom has moved 0.7 Å off its site. At a charge of 0, it has 2 S at 2.03 to 2.11 Å, where Cd had 4 S at 2.53 Å (of which 2 S are now 2.99 to 3.10 Å away), and lies 1.0 Å off the site, and 2 S atoms have moved 0.6 to 0.7 Å off their sites.", "At a charge of +2, DD-RSH-CAM leaves a force of 0.9 eV/Å, net of any in the perfect cell, on an atom, so that state might gain up to some tenths of an eV by relaxing.", "No run was made at a negative charge, since the search stops where PBEsol shows no level of the defect's own for more electrons, so such a state isn't ruled out. That near the valence-band top, and at so high a charge, (+4/+3) and (+3/+2) may not lie in the gap at all, given the error of the correction for the cell's size.", "The charge +3 is stable by only 0.01 eV, which is within this method's error, so it may not be stable at all.", "Another form of this crystal is 1 meV per atom lower, so this one may be unstable to a distortion that this supercell can't hold.", "The remaining notes are on the crystal's structure and ground state.", "In r²SCAN+rVV10, a gap as narrow as this crystal's is often half the real one, or less."], "on_the_method": {"known_error": "This sort of defect wasn't checked systematically, but donors' levels deeper than 0.1 eV were 0.4 eV from measured ones on average, and anion vacancies' 0.2 eV."}}, "run_times": {"this_property": ["Our DFT code, r²SCAN DFPT permittivity and Born charges with their ground state (16 atoms, 96 k-points, further k-points of its own for the field's response): 3.8 min on 16 vCPUs (AMD EPYC).", "Our DFT code, RPA@r²SCAN dielectric matrix at one q-point with its ground state (16 atoms, 2 k-points, 1,700 empty bands, 150 eV screening cutoff): 59 s on 16 vCPUs (AMD EPYC).", "Our DFT code, DD-RSH-CAM single point (16 atoms, 54 k-points): 3.3 min on 32 vCPUs (AMD EPYC).", "Our DFT code, r²SCAN single point, 2 runs (16 atoms): 17 s (24 k-points) and 50 s (96 k-points) on 4 vCPUs (AMD EPYC).", "Our DFT code, r²SCAN single point with band energies (16 atoms, 72 k-points, bands at 93 k-points): 28 s on 16 vCPUs (AMD EPYC).", "Our DFT code, r²SCAN single point with band energies (16 atoms, 72 k-points, bands at 4 k-points): 35 s on 4 vCPUs (AMD EPYC).", "Our DFT code, HSE06 single point (16 atoms, 54 k-points): 2.0 min on 32 vCPUs (AMD EPYC).", "Our DFT code, r²SCAN single point with band energies (16 atoms, 54 k-points, bands at 4 k-points): 30 s on 4 vCPUs (AMD EPYC).", "Our DFT code, r²SCAN DFPT permittivity and Born charges with their ground state (16 atoms, 24 k-points): 4.3 min on 16 vCPUs (AMD EPYC).", "Our DFT code, r²SCAN DFPT Γ-point phonons with their ground state (16 atoms, 24 k-points): 37 min on 16 vCPUs (AMD EPYC).", "pydefect, finite-size charge corrections, 23 runs: 2 to 3 s each on 4 vCPUs, summing to 52 s.", "Its runs, timed or not, include those on the perfect crystal, and the semilocal search for the defect's structures."]}}